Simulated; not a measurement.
{"formula": "Sc4AuC2Bi", "space_group": "P-6m2", "property": "a calculation that gave no result", "of": {"calculation": "magnetocrystalline anisotropy", "settings": {"functional": "r2SCAN", "self-consistent": false}}, "method": {"name": "magnetocrystalline anisotropy, for the crystal as relaxed in r²SCAN", "program": "dft"}, "caution": "The crystal's structure or ground state is in some doubt; see the notes after the results.", "structure": {"cell": {"a": 3.43, "c": 13.98}, "sites": [["Sc", "2g", 0, 0, 0.3197], ["Sc", "2h", "1/3", "2/3", 0.1494], ["Au", "1a", 0, 0, 0], ["C", "2i", "2/3", "1/3", 0.2388], ["Bi", "1d", "1/3", "2/3", 0.5]], "relaxed_in": "r²SCAN", "starting_structure": "a calculated one from the Open Quantum Materials Database"}, "ground_state": {"method": "r²SCAN", "program": "dft", "energy_above_hull_meV_per_atom": 15, "magnetic_order": "ferromagnetic", "kind_of_order_is_decided_in_this_method": false}, "notes_on_the_results": {"notes": ["The anisotropy is not settled, since the spins' response to spin–orbit coupling could not be solved.", "The remaining notes are on the crystal's structure and ground state.", "The magnetic order is undecided, since a rougher run with opposed spins, which are slight within the atomic spheres, ended near or below parallel spins and wasn't followed up. DFT often gives a metal weak moments that the real one lacks, so this one's may not be real."]}, "run_times": {"this_calculation": ["r²SCAN single point with force-theorem magnetic anisotropy, stopped by an error (8 atoms, 363 k-points, spin-polarised): 30 s on 16 vCPUs (AMD EPYC)."]}}